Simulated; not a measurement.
{"formula": "Fe2Ni9Rh", "space_group": "P4/mmm", "property": "Bader charges", "method": {"name": "r²SCAN, with Bader's analysis of the density", "program": "our DFT code", "known_error": "In our tests on over 100 crystals, our DFT code's and VASP's mean charges of an element differed by 0.01 e in the median, and by about 0.3 e at most, in perchlorates, where our DFT code's match a calculation with all the electrons."}, "notes": ["Sites are numbered by element in the order of the structure's list, and are given only where an element's atoms differ by 0.05 e or more.", "A Bader charge is not an oxidation state: in a salt it's usually smaller, and in an alloy it also counts how the atoms share the space.", "Our own script averages the atoms' charges, and gives any maximum of the density on a bond between two like atoms of a non-metal or metalloid to those atoms.", "Electrons between the atoms, as in an electride, count as an atom's unless the density has a maximum there.", "The remaining notes are on the crystal's structure and ground state.", "r²SCAN puts the magnetic metals Cr, Fe and Co too low in energy beside many of their compounds, so one that has been made can seem unstable, most of all where that element is among its competing phases.", "r²SCAN can give a metal moments that are too large, or that the real one lacks, and can choose the wrong order."], "caution": "The crystal's structure or ground state is in some doubt; see the notes after the results.", "structure": {"cell": {"a": 3.539, "c": 10.621}, "sites": [["Fe", "2g", 0, 0, 0.3359], ["Ni", "1c", 0.5, 0.5, 0], ["Ni", "2e", 0, 0.5, 0.5], ["Ni", "2h", 0.5, 0.5, 0.3357], ["Ni", "4i", 0, 0.5, 0.1722], ["Rh", "1a", 0, 0, 0]], "relaxed_in": "r²SCAN", "starting_structure": "a calculated one from the Alexandria database"}, "values": {"mean_charges_e": {"Fe": 0.51, "Ni": -0.08, "Rh": -0.32}, "charges_of_unlike_sites_e": {"Ni1": 0.1, "Ni2": -0.17, "Ni3": -0.15, "Ni4": -0.04}, "mean_basin_volumes_Å3": {"Fe": 10.2, "Ni": 10.9, "Rh": 14.4}}, "ground_state": {"method": "r²SCAN", "program": "our DFT code", "energy_above_hull_meV_per_atom": 18, "magnetic_order": "ferromagnetic"}, "notes_on_the_results": {"notes": ["The remaining notes are on the crystal's structure and ground state.", "The ground state leaves out spin–orbit coupling, which is strong on Rh, and can change or remove the moments, and with them the order and any gap."]}, "run_times": {"this_property": ["Our DFT code, r²SCAN single point with Bader charges (12 atoms, 726 k-points, spin-polarised): 32 s on 16 vCPUs (AMD EPYC)."]}}